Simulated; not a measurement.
{"formula": "Hf2ZrPt4Sb4", "space_group": "I-42m", "property": "point defect", "of": {"defect": "Hf vacancy"}, "method": {"name": "r²SCAN supercell at one k-point, searched from several starting structures in PBEsol, corrected for its size, and set against HSE06's band edges", "program": "VASP 6.6.1, with our DFT code for the band edges and the permittivity, and pydefect 0.10.1 for the correction"}, "notes": ["Charges from +2 to −4 were calculated, in a supercell of 55 atoms whose images lie 11.8 Å apart. There, at one mean-value k-point, away from Γ, VASP relaxed 17 defect structures with PBEsol, and then, with r²SCAN, the best at each charge that the defect held. A relaxation stops, often at its first step in the second functional, once it is predicted to gain under 4 meV more in the first or 8 meV in the second, and that gain is counted. One that runs out of steps may have up to 50 meV left. The size correction (after Kumagai and Oba) uses a static permittivity of 17.8 to 18.4 by axis.", "The remaining notes are on the crystal's structure and ground state.", "The gap in r²SCAN is typically 20 to 30% too narrow, by our tests.", "With spin–orbit coupling a gap in r²SCAN is usually too narrow, so it needn't be nearer the real one than the gap without."], "caution": "Some of these results are doubtful; see the notes after them.", "structure": {"cell": {"a": 6.371, "c": 12.482}, "sites": [["Hf", "4d", 0, 0.5, 0.25], ["Zr", "2a", 0, 0, 0], ["Pt", "8i", 0.2358, 0.2358, 0.1321], ["Sb", "4c", 0, 0.5, 0], ["Sb", "4e", 0, 0, 0.2662]], "relaxed_in": "r²SCAN", "starting_structure": "a calculated one from the Open Quantum Materials Database"}, "values": {"host_band_gap_eV": 1.47, "stable_charges": [0, -1, -2, -3, -4], "transition_levels": [{"charges": "0/-1", "above_valence_band_eV": 0.19, "below_conduction_band_eV": 1.27, "kind": "probably a shallow acceptor"}, {"charges": "-1/-2", "above_valence_band_eV": 0.35, "below_conduction_band_eV": 1.11}, {"charges": "-2/-3", "above_valence_band_eV": 0.53, "below_conduction_band_eV": 0.93}, {"charges": "-3/-4", "above_valence_band_eV": 0.7, "below_conduction_band_eV": 0.76}], "formation_energy_with_fermi_level_at_valence_band_top_eV": {"0": 3.37, "-1": 3.56, "-2": 3.92, "-3": 4.45, "-4": 5.16}, "formation_energy_with_fermi_level_in_mid_gap_eV": 2.22, "growth_for_these_energies": {"favours_the_defect": "most", "chemical_potentials_from_elements_at_0_K_eV": {"Hf": -1.86}, "in_equilibrium_with": ["solid Hf₃Pt₄Sb₄ from OQMD", "solid HfPt₃ from the Materials Project", "solid PtSb₂ from the Materials Project"]}, "opposite_growth": {"chemical_potentials_from_elements_at_0_K_eV": {"Hf": -0.97}, "in_equilibrium_with": ["solid Hf₃Pt₄Sb₄ from OQMD", "solid Zr₃Pt₄Sb₄ from OQMD", "solid HfPt from the Materials Project", "solid ZrSb from the Materials Project"], "adds_to_formation_energy_eV": 0.88}, "unpaired_electrons": {"0": null, "-1": null, "-2": null, "-3": 1, "-4": 0}}, "ground_state": {"method": "r²SCAN", "program": "our DFT code", "energy_above_hull_meV_per_atom": 0, "magnetic_order": "none"}, "notes_on_the_results": {"notes": ["Aligned by the mean electrostatic potential, HSE06's valence-band top lies 0.17 eV below r²SCAN's, and its conduction-band bottom 0.03 eV above r²SCAN's, whose gap is 1.27 eV with the supercell's settings. These values leave out spin–orbit coupling, which narrows the ground state's gap by 0.15 eV. Unless it is said below, a deep level stays put while those edges move, so its depth changes by that edge's shift.", "At a charge of 0, −1, −2 and −3 the hole has a wide orbital made of the band's own states, so that hole's energy is counted from the valence-band top, and moves with it from r²SCAN to HSE06.", "At a charge of 0, its 4 nearest Pt (at first 2.69 Å away) move about 0.15 Å outwards, and its 6 nearest Sb (at first 3.12 to 3.19 Å away) move about 0.1 Å inwards. At a charge of −1, with one unpaired electron and 37% of the atoms' spin on three Pt and two Zr, its 4 nearest Pt (at first 2.69 Å away) move about 0.15 Å outwards, and its 6 nearest Sb (at first 3.12 to 3.19 Å away) move about 0.1 Å inwards. At a charge of −2, with two unpaired electrons and 40% of the atoms' spin on four Pt and two Zr, its 4 nearest Pt (at first 2.69 Å away) move about 0.15 Å outwards, and its 6 nearest Sb (at first 3.12 to 3.19 Å away) move about 0.1 Å inwards. At a charge of −3, with one unpaired electron and 38% of the atoms' spin on four Pt and one Zr, its 4 nearest Pt (at first 2.69 Å away) move about 0.15 Å outwards, and its 6 nearest Sb (at first 3.12 to 3.19 Å away) move about 0.1 Å inwards. At a charge of −4, its 4 nearest Pt (at first 2.69 Å away) move about 0.2 Å outwards, and its 6 nearest Sb (at first 3.12 to 3.19 Å away) move about 0.1 Å inwards.", "The following capture's numbers are only for information, and aren't settled, since a carrier has a wide orbital, which so small a cell confines. At a charge of −3 the defect can capture an electron from the conduction-band bottom, which frees 0.76 eV. The atoms then move, by 1.0 amu^½ Å in mass-weighted distance, and give 0.06 eV to phonons, so the emission peaks at 0.70 eV. Of that relaxation, 0.03 eV is the correction for the cell's size, mostly for the ions' polarisation beyond it. The motion and its forces are only those within the cell. They relax too little within the cell for the phonons' energy to be told from noise, but by a classical estimate the band is 0.13 eV wide at half its height at 300 K. As it came, that energy is 20 meV, for a Huang–Rhys factor of 2.9, which is only for information. The two states' parabolas cross 2.1 eV up, which is the classical barrier to capture without light. Any error in HSE06's gap passes into these energies.", "The spin isn't settled, since with two unpaired electrons the charge of 0 lies only about 0.06 eV higher than with none; and with three unpaired electrons the charge of −1 lies only about 0.06 eV higher than with one; and with no unpaired electrons the charge of −2 lies only about 0.01 eV higher than with two. This method has missed carriers that trap themselves on low-spin Co in its oxides, so it may miss one on Pt here, and a level near a band edge may in truth be deeper.", "With the Fermi level at the valence-band top, the formation energy is 3.54 eV at a charge of +2 and 3.40 eV at +1. By these runs those charges are never stable, and in a larger cell the defect may not keep them.", "With the Fermi level less than 0.18 eV below the conduction-band bottom its energy is below zero, so it would form until it had pushed the Fermi level back.", "The level (0/−1) is probably shallow, since nearly all of its depth is the correction for the cell's size. The size correction reaches 2.0 eV, so the energy at a charge of −4 is less sure. The charges −1, −2 and −3 are stable by 0.09 eV at most, which is within this method's error, so they may not all be stable. Each charge's spin was chosen at a k-point that splits degenerate levels, and in PBEsol unless another came close there, so a higher one may be the true one."], "on_the_method": {"known_error": "This sort of defect wasn't checked systematically, but donors' levels deeper than 0.1 eV were 0.4 eV from measured ones on average, and anion vacancies' 0.6 eV; formation energies were 0.5 eV off for Schottky and Frenkel pairs, nearly all in halides, and a like calculation of neutral oxygen vacancies was 0.8 eV off."}}, "run_times": {"this_property": ["Our DFT code, r²SCAN single point (11 atoms, 36 k-points): 18 s on 4 vCPUs (Intel Xeon).", "Our DFT code, HSE06 single point with band energies (11 atoms, 75 k-points, bands at 5 k-points): 4.5 min on 16 vCPUs (Intel Xeon).", "Our DFT code, r²SCAN single point with band energies (11 atoms, 75 k-points, bands at 4 k-points): 11 s on 4 vCPUs (Intel Xeon).", "Our DFT code, r²SCAN DFPT Γ-point phonons, permittivity and Born charges with their ground state (11 atoms, 75 k-points, further k-points of its own for the field's response): 86 s on 16 vCPUs (AMD EPYC).", "pydefect, finite-size charge corrections, 24 runs: 1 to 3 s each on 4 vCPUs, summing to 46 s.", "Its runs, timed or not, include those on the perfect crystal, and any on an element, but not those behind its hull of competing phases."]}}